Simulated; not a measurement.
{"formula": "AuSnF", "space_group": "C2", "property": "orbital make-up of the electronic states", "method": {"name": "r²SCAN, with Löwdin's projections of the states", "program": "our DFT code", "known_error": "In our tests on 61 crystals, our DFT code and VASP agreed within 0.05 eV on a centre and 1 point on a share nine times in ten, but another choice of orbitals often changes a share by 10 to 60% of itself, and typically moves a centre by 0.1 eV, or by 0.3 for an early metal's d and 0.7 for a metal's p."}, "notes": ["Our DFT code projects the states on free atoms' orbitals, made orthogonal by Löwdin's method, and our own script averages over energy, so counts and shares are approximate.", "A shell's centre is the mean energy of the middle 80% of its filled states, over all its element's atoms, and its marks are the means around their 10% and 90% points. Its count includes its share of the bonds, so a formally empty shell has one too.", "What a shell has below the lowest energy that is counted, as in the 2s bands of N, O and F, is left out, so its count can be short.", "Energies are from the Fermi level, and states are counted down to −12 eV, or −17 for Sn 5s. A shell may have gaps between its marks, so its centre is a mean and needn't be a level. Weight in a distant band can pull a mark far out, and the centre too.", "Densities of states are of both spins, and are converged to about 5%, except beside narrow peaks and in dips. Those at the Fermi level are averaged over about 0.1 eV, so beside a steep edge they take in its tail.", "The rest of the states lies in shells that aren't named, such as most elements' outer s, or in no orbital, as between the atoms. Most metals' empty p shells aren't projected on, so their neighbours' counts and shares take in part of that weight.", "These states are calculated without spin–orbit coupling, which would split Au 5d and Sn 5p."], "structure": {"cell": {"a": 8.464, "b": 4.884, "c": 6.289, "beta": 114.94}, "sites": [["Au", "4c", 0.157, 0, 0.4668], ["Sn", "2a", 0, 0.1296, 0], ["Sn", "2b", 0, 0.501, 0.5], ["F", "4c", 0.1286, 0.4532, 0.9171]], "relaxed_in": "r²SCAN", "starting_structure": "a calculated one from the Alexandria database"}, "values": {"filled_shells": {"Au 5d": {"electrons_per_atom": 9.7, "centre_eV": -5.09, "lower_mark_eV": -6.5, "upper_mark_eV": -3.5}, "Sn 5s": {"electrons_per_atom": 1.6, "centre_eV": -6.86, "lower_mark_eV": -9.7, "upper_mark_eV": -1.8}, "Sn 5p": {"electrons_per_atom": 1.9, "centre_eV": -4.5, "lower_mark_eV": -7.4, "upper_mark_eV": -1.0}, "F 2p": {"electrons_per_atom": 5.6, "centre_eV": -5.98, "lower_mark_eV": -8.0, "upper_mark_eV": -4.7}}, "states_at_the_fermi_level_per_eV_per_atom": 0.2, "mean_states_per_eV_per_atom_in_ranges_from_the_fermi_level": {"−1.5 to 0 eV": 0.14, "−0.3 to 0 eV": 0.15, "0 to 0.3 eV": 0.22, "0 to 1.5 eV": 0.23}, "shares_at_the_fermi_level_percent": {"Sn 5p": 58, "Au 5d": 13, "Sn 5s": 7, "F 2p": 5, "the rest": 19}, "states_at_the_fermi_level_per_eV_per_atom_of_its_element": {"Au 5d": 0.076, "Sn 5s": 0.039, "Sn 5p": 0.34, "F 2p": 0.028}}, "ground_state": {"method": "r²SCAN", "program": "our DFT code", "energy_above_hull_meV_per_atom": 70, "magnetic_order": "none"}, "notes_on_the_results": {"notes": ["Within 1.5 eV of the Fermi level the density of states, per eV and atom and averaged over about 0.1 eV, is highest (0.34) at +0.65 eV. It stays above half of that from −0.13 to +1.13 eV. Within 1.5 eV of the Fermi level it is lowest (0.098) at −0.40 eV."]}, "run_times": {"this_property": ["Our DFT code, r²SCAN single point with density of states (6 atoms, 486 k-points, 3,468-point k-mesh for the density of states): 45 s on 16 vCPUs (AMD EPYC)."]}}